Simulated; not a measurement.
{"formula": "Ca2AmSbO6", "space_group": "Pc", "property": "band gap", "method": {"name": "HSE06, without phonons or spin–orbit coupling", "program": "our DFT code", "known_error": "We have no test on such magnets, and in our tests on four magnetic dioxides of actinides HSE06 missed the measured gap by 0.3 eV on average."}, "notes": ["With americium this gap may depend on the code: in our one test, of its diiodide, VASP's was 0.4 eV narrower than our DFT code's.", "Spin–orbit coupling, which is left out, splits a partly filled f shell, and may change this gap markedly.", "Coordinates of k are in the reciprocal axes of the conventional cell.", "The remaining notes are on the crystal's structure and ground state.", "Nearly all the compounds of Am from which the hull is built are copies of like elements' compounds, so a missing competing phase is likelier than usual.", "A partly filled 5f shell has several states in r²SCAN, and a calculation can end in one that is up to 0.1 eV per atom above the lowest, with another gap and another ranking of the magnetic orders. In our tests against measurement, r²SCAN bound trivalent americium too weakly, by about 0.8 eV for each Am atom, and tetravalent by 0.4. So it can make americium divalent where it really isn't.", "The ground state's moments on americium are the spins alone, without the orbital moments that spin–orbit coupling brings. In trivalent americium, the usual kind, the orbital moment cancels the spin, so americium may really have no moment.", "r²SCAN puts the filled 5f levels of americium too high and the empty ones too low, so the real gap may be much wider than r²SCAN's, as it was by 1.5 to 2 eV in our tests of three dioxides.", "r²SCAN can choose the wrong magnetic order, or give one to a crystal that really has none."], "caution": "The crystal's structure or ground state is in some doubt; see the notes after the results.", "values": {"band_gap_eV": 3.28, "gap_type": "direct", "valence_top_at": "zone-boundary point k = (0, 0.5, 0)", "conduction_bottom_at": "zone-boundary point k = (0, 0.5, 0)", "least_direct_gap_eV": 3.28, "band_gap_with_spin_orbit_eV": null}, "structure": {"cell": {"a": 5.622, "b": 5.877, "c": 9.83, "beta": 124.46}, "sites": [["Ca", "2a", 0, 0.1974, 0], ["Ca", "2a", 0.2326, 0.2471, 0.746], ["Am", "2a", 0.4664, 0.306, 0.4916], ["Sb", "2a", 0.7323, 0.2479, 0.2455], ["O", "2a", 0.0788, 0.0767, 0.2992], ["O", "2a", 0.3931, 0.4245, 0.1975], ["O", "2a", 0.4995, 0.0386, 0.6774], ["O", "2a", 0.6145, 0.3027, 0.0155], ["O", "2a", 0.8427, 0.1916, 0.4755], ["O", "2a", 0.9728, 0.4689, 0.814]], "relaxed_in": "r²SCAN", "starting_structure": "a guess, made by putting other elements into another crystal's structure, with its cell estimated from like compounds, by learned potentials and a fit to DFT's volumes"}, "ground_state": {"method": "r²SCAN", "program": "our DFT code", "energy_above_hull_meV_per_atom": 0, "band_gap_eV": 0.62, "band_gap_with_spin_orbit_eV": 0.48, "magnetic_order": "ferromagnetic", "kind_of_order_is_decided_in_this_method": false}, "notes_on_the_results": {"notes": ["Both edges belong to the majority spin.", "HSE06 with spin–orbit coupling isn't set up here for magnets. The change that the coupling makes in r²SCAN would leave a gap of 3.13 eV, but what it does to this partly filled shell there needn't hold in HSE06.", "The remaining notes are on the crystal's structure and ground state.", "The magnetic order is undecided, since the lowest states are too close to rank with confidence."]}, "run_times": {"this_property": ["Our DFT code, HSE06 single point with band energies, 2 runs (20 atoms, 36 k-points, bands at 6 k-points, spin-polarised): 10 to 13 min each on 16 vCPUs (Intel Xeon).", "Our DFT code, PBEsol+U single point, 2 runs (20 atoms, 12 k-points, spin-polarised): 29 to 55 s each on 4 vCPUs (Intel Xeon).", "Our DFT code, PBEsol+U search for the lowest filling of the orbitals (20 atoms, 12 k-points, spin-polarised, light settings): 2.2 min on 4 vCPUs (Intel Xeon).", "Together these used 6.4 vCPU-hours."]}}